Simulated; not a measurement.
{"formula": "RhF4", "space_group": "Fdd2", "property": "a calculation that gave no result", "of": {"calculation": "magnetocrystalline anisotropy", "settings": {"functional": "r2SCAN", "self-consistent": true}}, "method": {"name": "magnetocrystalline anisotropy, for the crystal as relaxed in r²SCAN", "program": "dft"}, "notes": ["The remaining notes are on the crystal's structure and ground state.", "r²SCAN can choose the wrong magnetic order, or give one to a crystal that really has none."], "caution": "The crystal's structure or ground state is in some doubt; see the notes after the results.", "structure": {"cell": {"a": 9.084, "b": 9.532, "c": 5.805}, "sites": [["Rh", "8a", 0, 0, 0], ["F", "16b", 0.1205, 0.0836, 0.2537], ["F", "16b", 0.1204, 0.0841, 0.789]], "relaxed_in": "r²SCAN", "starting_structure": "a calculated one from the Open Quantum Materials Database"}, "ground_state": {"method": "r²SCAN", "program": "dft", "energy_above_hull_meV_per_atom": 0, "magnetic_order": "ferromagnetic"}, "notes_on_the_results": {"notes": ["The anisotropy is not settled, since in a self-consistent run the spins cant by 35°, so that the order is no longer collinear. The finest k-mesh has 125 points, with a smearing of 0.05 eV.", "The remaining notes are on the crystal's structure and ground state.", "Without a U, the gap in r²SCAN of a compound with moments on an open d shell can be several times too narrow.", "The ground state leaves out spin–orbit coupling, which is strong on Rh, and can change or remove the moments, and with them the order and any gap."]}, "run_times": {"this_calculation": ["r²SCAN single point with force-theorem magnetic anisotropy, stopped by an error (10 atoms, 5×5×5 k-mesh, spin-polarised): 21 s on 16 vCPUs (AMD EPYC).", "r²SCAN single point (10 atoms, 5×5×5 k-mesh, spin-polarised): 24 s on 4 vCPUs (AMD EPYC).", "pymatgen, Ewald sums of magnetic dipoles: 2 s on 4 vCPUs (Intel Xeon).", "r²SCAN+SOC single point, 4 runs (10 atoms, 5×5×5 k-mesh): 65 s to 8.3 min each on 4 vCPUs (AMD EPYC), summing to 12 min.", "Together these used 57 vCPU-minutes."]}}